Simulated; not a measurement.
{"formula": "BaSn2O2(OH)2", "space_group": "P2_1/m", "property": "lattice thermal conductivity", "of": {"temperature_K": 300}, "method": {"name": "the phonons' Boltzmann equation by relaxation times, with three-phonon and isotope scattering, and wave-like tunnelling between branches, on forces from r²SCAN+rVV10", "program": "The DFT code and phono3py 4.13, with our own scripts for the force constants", "known_error": "In our tests near 300 K, some in PBEsol, crystals that were too anharmonic for this method or had imaginary modes came out at 0.3 to 4 times the measured value."}, "notes": ["Hydrogen's zero-point motion is large, and its effect on the force constants is left out. An element's sites are numbered in the order in which the structure lists them.", "Wavevectors q are in the reciprocal axes of the conventional cell.", "The values leave out spin–orbit coupling.", "The remaining notes are on the crystal's structure and ground state.", "The gap in r²SCAN+rVV10 is typically 20 to 30% too narrow, by our tests."], "caution": "Some of these results are doubtful; see the notes after them.", "values": {"conductivity_W_per_m_K": null}, "structure": {"cell": {"a": 7.181, "b": 5.731, "c": 7.514, "beta": 108.46}, "sites": [["Ba", "2e", 0.191, 0.25, 0.4351], ["Sn", "2e", 0.0873, 0.25, 0.8927], ["Sn", "2e", 0.6475, 0.25, 0.1425], ["O", "2e", 0.5289, 0.25, 0.3593], ["O", "2e", 0.7942, 0.25, 0.7081], ["O", "4f", 0.1466, 0.5013, 0.7247], ["H", "2e", 0.6348, 0.25, 0.4805], ["H", "2e", 0.7042, 0.25, 0.7808]], "relaxed_in": "r²SCAN+rVV10", "starting_structure": "a measured one from the Crystallography Open Database"}, "ground_state": {"method": "r²SCAN+rVV10", "program": "dft", "energy_above_hull_meV_per_atom": 30, "magnetic_order": "none"}, "notes_on_the_results": {"notes": ["The conductivity isn't settled, since the fitted force constants give imaginary phonons, among them one of 12i cm⁻¹ at q = (1/2, 0, 1/2) (in the Brillouin zone of P2_1/m), moving the atoms mostly along b, with 47% of its kinetic energy on O (32% on O1) and 45% on Sn (29% on Sn1 and 16% on Sn2), so the crystal may be unstable at 0 K in this method, though the error from the fit or the k-points can be as large in a soft mode.", "With the imaginary modes simply left out, phono3py gives 0.76 W/(m K) at 300 K, as a mean over directions, with principal values from 0.49 to 0.93. That is by relaxation times and tunnelling, and without four-phonon scattering. It may be far off, and counts as no value. In our test in DFT, five real crystals with modes of up to 110i cm⁻¹ came out at 0.3 to 1.9 times their measured conductivities.", "In its harmonic spectrum, by frozen waves, a mode at Γ or on the zone's boundary is too soft, beside the calculation's noise, to be sure of its frequency or that it's real.", "The remaining notes are on the crystal's structure and ground state.", "The crystal's relaxation began in space group P2_1 with 18 atoms in the primitive cell, and ended within 0.03 Å of the higher symmetry of space group P2_1/m."]}, "run_times": {"this_property": ["Drawing of randomly displaced supercells: 2 s on 4 vCPUs (Intel Xeon).", "r²SCAN+rVV10 single point, 80 runs: from 7 s (54 atoms, 4 k-points) to 25 s (90 atoms, 2×2×2 k-mesh) on 16 vCPUs (AMD EPYC), summing to 16 min.", "r²SCAN+rVV10 single point, 2 runs (54 atoms, 3 k-points): 18 to 19 s each on 4 vCPUs (AMD EPYC).", "r²SCAN DFPT permittivity and Born charges with their ground state (18 atoms, 60 k-points, further k-points of its own for the field's response): 28 s on 16 vCPUs (AMD EPYC).", "phono3py, harmonic phonons, after a fit of force constants to given forces (18 atoms, 441 q-points): 82 s on 16 vCPUs (Intel Xeon).", "phono3py, phonon Boltzmann transport by relaxation times with three-phonon scattering, after a fit of force constants to given forces (18 atoms, 441 q-points): 3.1 min on 16 vCPUs (Intel Xeon).", "Together these used 5.6 vCPU-hours."]}}